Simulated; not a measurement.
{"conductor": "Ru (hcp)", "boundary": "(43-73) twin boundary", "disorientation_deg": 32, "series": ["The resistance of grain boundaries in Ru (hcp): twins by 180° about the boundary's normal", "The resistance of the (43-73) twin boundary in hcp conductors"], "method": "Landauer transmission at zero bias between two semi-infinite perfect crystals, from plane-wave PAW DFT in our DFT code, in r²SCAN, PBEsol and LAK (the meta-GGA of Lebeda, Aschebrock and Kümmel), all on one structure. The junction's potential comes from a slab of 286 atoms, with about 15 Å or more of each crystal, k-points that span 38 Å or more, a Gaussian smearing of 0.1 eV and no search for lower electronic states. Each crystal's potential comes from a bulk run of its own. The plane waves fade out smoothly around 450 eV in r²SCAN, 360 eV in PBEsol and 570 eV in LAK. The conductance per area, G, is averaged over the electrons' energies at 300 K, with the atoms at rest, and is summed over 213 inequivalent k-points in r²SCAN, which the program refined. With G₁ and G₂ the perfect crystals' ballistic conductances, the specific resistance is 1/G − (1/G₁ + 1/G₂)/2, a formula that takes the arriving electrons' directions to be randomised. 1 fΩ m² is 10⁻¹⁵ Ω m². In r²SCAN, PBEsol and LAK we left out the program's second self-consistent run, at 300 K and on refined k-points.", "structure_found_by": "The clean boundary is flat, ordered and at 0 K. 7,689 trials on interatomic potentials, ranked by the learned potential PET-MAD, proposed its forms. r²SCAN relaxed the best in a periodic bicrystal, whose boundaries are about 12 Å apart, and this is the lowest that ended soundly, or the simplest that ties with it. It was then set between two perfect crystals at r²SCAN's lattice, which were held at the offset of that bicrystal's grains, and r²SCAN relaxed the 24 Å between them again, in a slab with about 7 Å or more of each.", "tests": "On 15 ordered grain boundaries in 11 conductors, 25 Å of each crystal in the slab changed the resistance by at most 0.5%. Relaxing a region about 10 Å thicker around each of those boundaries changed its resistance by at most 2%. As a second code, SIESTA with TBtrans repeated 200 of our smaller ordered boundaries in PBEsol, on the same structures and by the same formula. Of those, 95 had a guest, and 183 were drawn at random. It gave no result on 2 more. Our DFT code's whole resistance differed from SIESTA's by a median 1.3%, and by at most 20%.", "lab_check": "This method missed its lab check. As a share of what measured polycrystals show for each boundary crossed, which is itself uncertain by up to twofold, the median resistance of clean coincidence boundaries was about 90% in Al, 20% in Cu and 20% in Ni. Against less certain measurements it was about 50% in Au and 80% in Mo. Aluminium's coherent twin resisted 9 times as much as in its one measurement, in each of two programs. Earlier studies by this method missed too, as real boundaries in bulk metals resisted more than the calculated ones.", "doubts": ["Some of these results are doubtful; see the notes after them."], "results": {"r²SCAN": {"specific_resistance_fOhm_m2": 0.648, "conductance_per_fOhm_m2": 0.7723, "perfect_crystal's_ballistic_conductance_per_fOhm_m2": 1.55, "percent_of_channels_reflected": 50.1, "program's_estimate_of_the_k_sum's_error_in_the_conductance_percent": 0.8}, "PBEsol": {"specific_resistance_fOhm_m2": 0.65, "conductance_per_fOhm_m2": 0.7693, "perfect_crystal's_ballistic_conductance_per_fOhm_m2": 1.54, "percent_of_channels_reflected": 50.0, "program's_estimate_of_the_k_sum's_error_in_the_conductance_percent": 0.8}, "LAK": {"specific_resistance_fOhm_m2": 0.654, "conductance_per_fOhm_m2": 0.7696, "perfect_crystal's_ballistic_conductance_per_fOhm_m2": 1.55, "percent_of_channels_reflected": 50.3, "program's_estimate_of_the_k_sum's_error_in_the_conductance_percent": 0.9}}, "range_across_methods_as_percent_of_their_mean": 0.9, "resistivity_that_one_such_boundary_across_a_line_every_10_nm_would_add_uOhm_cm": {"r²SCAN": 6.48, "PBEsol": 6.5, "LAK": 6.54}, "copper_calculated_likewise": {"boundary": "Σ5 (210)[001] symmetric tilt boundary", "specific_resistance_fOhm_m2": {"r²SCAN": 0.142, "PBEsol": 0.14, "LAK": 0.146}, "this_boundary's_over_that": {"r²SCAN": 4.6, "PBEsol": 4.6, "LAK": 4.5}}, "the_boundary": {"about": "In r²SCAN, for the clean boundary in the periodic bicrystal. A bond joins atoms within 3.24 Å. An atom is disturbed if its neighbours lie, as a root mean square, over a tenth of the shortest bond from their places in either grain. The grains are distorted even in their middles, so the bicrystal's two boundaries interact. ", "lattice_constants_A": [2.704, 2.704, 4.262], "energy_J_m2": 2.023, "excess_volume_A3_per_A2": 0.23, "repeat's_area_A2": 72.6, "the_boundary's_plane_is": "no mirror or glide plane", "disturbed_atoms_per_nm2": 30.3, "net_bonds_missing_per_nm2": 17.9, "shortest_distances_A": {"bicrystal": {"Ru–Ru": 2.37}, "bulk": {"Ru–Ru": 2.64}}}, "its_electrons": {"method": "r²SCAN", "percent_reflected_at_0.15_eV_below_the_Fermi_level_at_it_and_0.15_eV_above": [50, 50, 50], "least_and_most_Bader_charge_e": {"between_the_crystals": {"Ru": [-0.06, 0.03]}, "in_the_lower_crystal": {"Ru": 0.0}}}, "structure": {"repeat_in_the_plane_A": [[5.0477, 0.0, 0.0], [-2.1282, 14.39, 0.0]], "lower_crystal": {"fills_the_heights_below_A": 0.015, "vectors_A": [[5.0477, 0.0, 0.0], [-2.1282, 14.39, 0.0], [2.8748, -4.1324, 0.3716]], "atoms_A": [["Ru", 2.61, 5.594, 5.063], ["Ru", 0.086, 5.213, 5.744]]}, "atoms_between_A": [["Ru", 0.812, 9.639, 0.159], ["Ru", 4.039, 1.762, 0.239], ["Ru", 3.687, 5.5, 0.55], ["Ru", -0.266, 12.017, 0.597], ["Ru", 1.513, 1.384, 0.921], ["Ru", 2.613, 7.872, 0.969], ["Ru", 2.257, 11.638, 1.272], ["Ru", 0.441, 3.75, 1.361], ["Ru", 0.091, 7.49, 1.655], ["Ru", 1.183, 14.019, 1.717], ["Ru", 2.964, 3.371, 2.044], ["Ru", -0.988, 9.87, 2.07], ["Ru", -1.341, 13.642, 2.391], ["Ru", 1.89, 5.736, 2.473], ["Ru", 1.537, 9.49, 2.742], ["Ru", 4.761, 1.627, 2.847], ["Ru", -0.633, 5.353, 3.166], ["Ru", 0.457, 11.878, 3.178], ["Ru", 2.236, 1.246, 3.524], ["Ru", 3.338, 7.72, 3.556], ["Ru", 2.982, 11.501, 3.842], ["Ru", 1.165, 3.609, 3.979], ["Ru", 0.818, 7.338, 4.255], ["Ru", 1.911, 13.89, 4.314], ["Ru", 3.689, 3.229, 4.676], ["Ru", -0.262, 9.724, 4.63], ["Ru", -0.615, 13.513, 4.975], ["Ru", 2.611, 5.586, 5.097], ["Ru", 2.265, 9.337, 5.303], ["Ru", 0.443, 1.49, 5.473], ["Ru", 0.092, 5.196, 5.795], ["Ru", 1.182, 11.741, 5.741], ["Ru", 2.961, 1.12, 6.148], ["Ru", -0.973, 7.553, 6.169], ["Ru", -1.341, 11.37, 6.4], ["Ru", 1.884, 3.471, 6.625], ["Ru", 2.635, 13.755, 6.888], ["Ru", 1.555, 7.174, 6.884], ["Ru", 0.46, 9.57, 7.16], ["Ru", 4.412, 3.085, 7.314], ["Ru", 0.11, 13.378, 7.551], ["Ru", 2.99, 9.223, 7.798], ["Ru", 3.337, 5.41, 7.76], ["Ru", 1.166, 1.36, 8.117], ["Ru", 1.903, 11.583, 8.298], ["Ru", 0.813, 5.054, 8.526], ["Ru", -0.291, 7.419, 8.736], ["Ru", 3.685, 0.961, 8.781], ["Ru", -0.602, 11.2, 8.921], ["Ru", 2.656, 3.308, 9.292], ["Ru", -1.702, 13.57, 9.48], ["Ru", 2.267, 7.052, 9.526], ["Ru", 1.187, 9.42, 9.608], ["Ru", 0.112, 2.979, 10.059], ["Ru", 0.838, 13.175, 10.118], ["Ru", 3.679, 9.085, 10.31], ["Ru", 4.076, 5.336, 10.513], ["Ru", 1.846, 1.095, 10.77], ["Ru", 2.668, 11.424, 10.785], ["Ru", 1.581, 4.99, 11.183], ["Ru", 4.404, 0.733, 11.418], ["Ru", 0.27, 10.929, 11.441], ["Ru", 1.678, 8.419, 11.821], ["Ru", 3.267, 3.054, 11.907], ["Ru", -1.006, 13.177, 11.931], ["Ru", -0.785, 8.775, 12.566], ["Ru", 0.222, 6.447, 12.686], ["Ru", 1.462, 12.937, 12.696], ["Ru", 0.705, 2.722, 12.766], ["Ru", 2.399, 10.546, 13.212], ["Ru", 2.782, 6.762, 13.403], ["Ru", 1.795, 0.446, 13.529], ["Ru", 3.919, 4.459, 13.811], ["Ru", -0.095, 10.971, 13.898], ["Ru", 4.289, 0.811, 14.097], ["Ru", 1.043, 8.63, 14.337], ["Ru", 1.343, 4.853, 14.468], ["Ru", -1.802, 12.827, 14.608], ["Ru", 2.464, 2.552, 14.917], ["Ru", 3.538, 8.994, 15.007], ["Ru", -0.427, 6.618, 15.326], ["Ru", 0.71, 13.166, 15.284], ["Ru", -0.068, 2.884, 15.588], ["Ru", 1.747, 10.795, 15.752], ["Ru", 2.108, 6.983, 16.013], ["Ru", 1.02, 0.543, 16.05], ["Ru", 3.195, 4.636, 16.4], ["Ru", -0.776, 11.161, 16.442], ["Ru", 3.547, 0.91, 16.733], ["Ru", 0.31, 8.771, 16.878], ["Ru", 0.667, 5.025, 17.089], ["Ru", 2.488, 12.934, 17.199], ["Ru", 1.745, 2.66, 17.516], ["Ru", 2.828, 9.162, 17.549], ["Ru", -0.036, 13.315, 17.878], ["Ru", 3.911, 6.777, 17.936], ["Ru", 4.27, 3.048, 18.213], ["Ru", 1.033, 10.935, 18.332], ["Ru", 1.386, 7.157, 18.627], ["Ru", 0.29, 0.68, 18.672], ["Ru", -1.491, 11.313, 19.003], ["Ru", 2.46, 4.79, 19.034], ["Ru", 2.813, 1.064, 19.341], ["Ru", -0.415, 8.931, 19.439], ["Ru", -0.064, 5.176, 19.725], ["Ru", 1.762, 13.079, 19.797], ["Ru", 2.108, 9.313, 20.117], ["Ru", 1.014, 2.812, 20.149], ["Ru", -0.762, 13.459, 20.471], ["Ru", 3.187, 6.938, 20.533], ["Ru", 3.536, 3.192, 20.83], ["Ru", 0.31, 11.08, 20.912], ["Ru", 0.662, 7.32, 21.217], ["Ru", 4.612, 0.824, 21.266], ["Ru", 2.834, 11.464, 21.591], ["Ru", 1.74, 4.948, 21.639], ["Ru", 2.089, 1.206, 21.95], ["Ru", -1.138, 9.084, 22.024], ["Ru", -0.785, 5.33, 22.323], ["Ru", 1.033, 13.222, 22.391], ["Ru", 1.384, 9.466, 22.705], ["Ru", 0.288, 2.96, 22.754], ["Ru", -1.491, 13.603, 23.069], ["Ru", 2.461, 7.091, 23.131], ["Ru", 2.813, 3.344, 23.439], ["Ru", -0.414, 11.232, 23.507]], "upper_crystal": {"fills_the_heights_above_A": 23.656, "vectors_A": [[-5.0477, 0.0, 0.0], [2.1282, -14.39, 0.0], [-2.8748, 4.1324, 0.3716]], "atoms_A": [["Ru", 0.31, 8.796, 16.813], ["Ru", 2.834, 9.177, 17.494]]}}, "notes_on_the_results": {"doubts": ["Few or none of the search's random starts led straight to this form, so a lower one may well exist."]}, "run_times": ["r²SCAN relaxation between two leads, in our DFT code (202 atoms): 34 s on one H100.", "r²SCAN transmission in our DFT code (286 atoms): 451 s on one H100.", "PBEsol transmission in our DFT code (286 atoms): 380 s on one H100.", "LAK transmission in our DFT code (286 atoms): 498 s on one H100."]}